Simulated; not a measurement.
{"formula": "ZrMnAs", "space_group": "I4/mmm", "property": "electric field gradients and quadrupole couplings", "method": {"name": "r²SCAN", "program": "dft", "known_error": "In our tests on 74 crystals, none a known magnet or with a U, 83 quadrupole couplings lay typically 10% from the measured ones, but small ones can be far off, and in four salts with nearly degenerate d orbitals Fe's Mössbauer splittings were mostly 1.6 to 3 times too large."}, "notes": ["The gradients are for atoms at rest. Vzz is the tensor's principal value of largest size. A coupling is the size of eQVzz/h, for the isotope's tabulated quadrupole moment Q (Stone, IAEA, INDC(NDS)-0833, 2021).", "The gradients are those of the magnetic state, whose order, uneven filling of the orbitals or slight distortion can give a site a gradient or an asymmetry that the structure's symmetry forbids. Where it makes a site's atoms differ, the largest is given. An NQR line leaves out the hyperfine field of that order, which would split it.", "The remaining notes are on the crystal's structure and ground state.", "r²SCAN can give a metal moments that are too large, or that the real one lacks, and can choose the wrong order.", "r²SCAN's large moments on Mn made several metals' volumes over 5% too large in our tests."], "caution": "Some of these results are doubtful; see the notes after them.", "values": {"sites": {"Zr": {"Vzz_1e21_V_per_m2": -5.06, "asymmetry": 0.0, "isotope": "91Zr", "quadrupole_coupling_size_MHz": 21.5, "highest_NQR_line_MHz": 6.46}, "Mn": {"Vzz_1e21_V_per_m2": -3.28, "asymmetry": 0.42, "isotope": "55Mn", "quadrupole_coupling_size_MHz": 26.2, "highest_NQR_line_MHz": 7.61}, "As": {"Vzz_1e21_V_per_m2": 1.32, "asymmetry": 0.0, "Vzz_axis": "along c (towards a neighbouring Zr)", "isotope": "75As", "quadrupole_coupling_size_MHz": 9.92, "highest_NQR_line_MHz": 4.96}}}, "structure": {"cell": {"a": 3.831, "c": 13.902}, "sites": [["Zr", "4e", 0, 0, 0.1704], ["Mn", "4c", 0, 0.5, 0], ["As", "4e", 0, 0, 0.3695]], "relaxed_in": "r²SCAN", "starting_structure": "a calculated one from the Alexandria database"}, "ground_state": {"method": "r²SCAN", "program": "dft", "energy_above_hull_meV_per_atom": 30, "magnetic_order": "antiferromagnetic"}, "notes_on_the_results": {"notes": ["By Löwdin's projections, As's p orbital along the axis of Vzz holds 1.35 electrons, and the two across it 1.32 each on average. These counts move charge from anions to cations, so they compare only between sites with like neighbours, and to about 0.03 electron. In our tests an imbalance of under 0.2 electron followed the gradient poorly.", "At Zr and Mn, a coarser mesh of k-points may change the gradient by up to a quarter, or by 0.04 × 10²¹ V/m² where it is small.", "The remaining notes are on the crystal's structure and ground state.", "Another structure of this formula, one built by analogy with a form of ZrNiAs, in space group Pnma, lies 9 meV per atom below the crystal."]}, "run_times": {"this_property": ["r²SCAN single point with electric field gradients, 2 runs (12 atoms, spin-polarised): 15 s (486 k-points) and 23 s (864 k-points) on 16 vCPUs (Intel Xeon).", "r²SCAN single point (12 atoms, 512 k-points, spin-polarised): 10 s on 16 vCPUs (AMD EPYC).", "Together these used 13 vCPU-minutes."]}}